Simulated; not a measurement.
{"material": "amorphous SiO₂/largely crystalline HfO₂ with an oxide layer of Tb", "family": "dipole layers between amorphous silica and largely crystalline hafnia", "design": {"dopant": "Tb", "codopant": null, "share": 50}, "added_cations_1e14_per_cm2": {"Tb": 7.26}, "method": "Learned potentials made this structure. NEP89 quenched the two films, and PET-MAD relaxed them, and then, with every mass set to 25 u, melted the middle of the stack at 5000 K, held it at 3200 K for 4.5 ps, cooled it to 1400 K in 9 ps and then to 100 K, and relaxed it. r²SCAN in our DFT code at 500 eV (PAW, Γ point, dipole correction) then relaxed it for up to 12 steps, towards 0.12 eV/Å. Atoms tagged 0 stayed where the potentials put them, and those tagged 2 moved as one body. The undoped stacks' and crystalline oxides' values were calculated beforehand in our DFT code, with the same PAW files. A threshold shift is the vacuum step of a blank, which is the same stack with a layer of HfO₂, less this stack's. The learned potential is poor for open 4f shells, so it melted Y in place of Tb, and only the DFT relaxation tells the two apart. There Tb is trivalent, with its 4f electrons held in the core, so their levels are left out of the gap.", "check_against_measurements": "This method missed its check: for six elements, differences between mean shifts were 0.32 V off, where 0.25 was allowed and predicting no change gives 0.44. That supports a large change's direction, and not its size. The other quantities are unchecked. No measured shift was compared for Tb.", "limits": "There is no silicon channel, gate metal or fixed charge, and the layer was put at the interface by hand. The potentials have no explicit long-range electrostatics. PET-MAD's energies favour large dipoles more than r²SCAN's do, so it probably exaggerates differences between layers. The slab's free faces can set its gap. The melt's height is fixed by an assumed volume for each oxide, which the added thickness mostly repeats.", "note": "This is one small glass. Its step scatters from glass to glass by 0.6 to 1.2 V, depending on the layer, so only the mean of many is a prediction. A state's shares are as our DFT code divides it among the atoms, and another division would give other shares.", "caution": "Some of these results are doubtful; see the notes after them.", "zero_of_the_shifts": "The blank only adds HfO₂ to HfO₂, which should shift nothing, yet its vacuum step lies 0.26 ± 0.05 V from that of the stack with no layer, for an unknown cause. So the zero of these shifts is unsure by about that much, and those from the blank were mostly more negative than the measured ones.", "threshold_shift_of_all_cells_V": {"mean": -0.387, "standard_error": 0.08, "cells": 128, "mean_from_the_stack_with_no_layer": -0.123}, "r2SCAN": {"vacuum_step_hafnia_less_silica_eV": -0.669, "slab_gap_eV": 3.746, "highest_filled_state_shares": {"O": 0.93, "Si": 0.01, "Hf": 0.0, "Tb": 0.06}, "lowest_empty_state_shares": {"O": 0.4, "Si": 0.0, "Hf": 0.6, "Tb": 0.0}, "threshold_shift_V": -1.334, "largest_force_left_eV_per_angstrom": 0.116, "dopants": {"Tb": {"effective_coordination_number": 4.93, "oxygen_bond_angstrom": 2.255, "share_of_its_oxygens_on_Si": 0.67, "share_of_its_oxygens_on_Hf": 0.37}}, "Si_O_Si_bridges": 40, "oxygens_on_one_Si": 16, "O_O_bonds": 0}, "structure_from_the_learned_potentials": {"cell_angstrom": [10.5, 10.5, 30.0], "elements": "O O Si O Si Si Si O O O O Si O O O O O O O Si O Si O Si O Si Si O O Si O Si O O O O O Si O O Si O Si Si O O Si O O O O Si Si O O O Si O Si O O O O O O O O Si O Si Si O Hf O O Hf O Hf O O Hf O Hf O O O O O Hf Hf O O Hf O O O O Hf O O Hf O O O O O O O Hf Hf O O O O Hf O Hf O Hf Hf O O Hf Hf Hf O O Hf O O Hf O Hf O O O O Hf O Hf O O O O Tb Tb O O Tb O O O Tb O Tb O O Tb Tb O O Tb O O", "tags": "01110001101101101001010101101101101111000100010111111011000110001001110122111111122221211221121121211211112212212122222112221121222221112211212111111111111111111111", "positions_angstrom": [[1.367, 3.552, 9.222], [2.161, 3.291, 11.865], [6.878, 4.838, 9.764], [3.811, 5.24, 12.618], [2.68, 0.043, 7.427], [1.785, 3.06, 7.726], [7.221, 2.867, 6.111], [4.054, 0.392, 12.42], [7.417, 9.513, 11.674], [1.906, 1.447, 7.659], [6.001, 0.977, 10.884], [3.438, 9.386, 12.177], [5.672, 4.278, 8.814], [5.94, 9.161, 13.94], [3.482, 8.398, 13.448], [3.459, 10.0, 8.773], [1.394, 4.873, 13.848], [0.466, 3.497, 6.801], [2.461, 7.602, 8.752], [1.192, 2.835, 10.676], [6.526, 1.433, 5.71], [10.031, 7.788, 17.011], [8.234, 2.994, 7.463], [7.305, 0.129, 10.507], [9.153, 5.465, 6.733], [5.238, 4.587, 12.088], [9.523, 0.59, 13.158], [6.089, 9.77, 6.944], [8.475, 1.232, 10.227], [5.249, 1.53, 12.22], [8.081, 5.749, 9.051], [0.762, 10.218, 10.837], [1.249, 1.213, 10.454], [5.876, 3.805, 6.324], [1.839, 9.577, 11.889], [10.427, 7.586, 13.914], [5.888, 5.531, 10.884], [2.644, 4.117, 13.242], [10.291, 7.312, 8.046], [7.688, 7.738, 7.521], [4.943, 3.433, 7.634], [10.131, 9.962, 19.455], [8.811, 6.591, 7.854], [9.366, 3.856, 6.581], [3.839, 0.305, 6.279], [4.014, 8.564, 10.896], [5.399, 0.698, 6.676], [3.396, 3.258, 14.387], [10.162, 3.266, 10.978], [4.905, 5.117, 17.475], [8.78, 7.635, 15.886], [9.027, 6.993, 14.337], [8.735, 2.578, 11.068], [5.242, 8.067, 8.734], [7.628, 3.683, 10.675], [0.232, 0.601, 14.182], [3.756, 8.474, 9.305], [8.5, 3.417, 5.191], [6.584, 8.789, 8.111], [6.273, 1.291, 19.629], [7.768, 7.592, 13.422], [1.533, 9.385, 7.13], [3.312, 3.668, 7.424], [7.314, 9.8, 9.16], [6.035, 1.641, 13.617], [0.505, 9.265, 9.523], [5.182, 1.82, 7.866], [7.376, 9.185, 13.248], [8.868, 5.391, 14.442], [6.28, 5.221, 16.596], [1.046, 8.33, 8.309], [9.96, 10.322, 11.792], [8.361, 9.678, 23.274], [4.863, 0.613, 24.802], [6.413, 6.822, 19.034], [1.546, 0.297, 19.383], [1.444, 9.375, 21.159], [4.82, 5.415, 19.513], [8.38, 6.977, 20.764], [2.745, 10.487, 15.3], [10.181, 3.269, 20.665], [10.108, 5.546, 22.993], [1.356, 4.427, 23.278], [3.111, 0.29, 22.99], [3.109, 5.537, 22.984], [6.249, 4.906, 13.292], [10.111, 0.295, 22.982], [10.119, 4.652, 19.133], [1.565, 5.517, 18.636], [6.61, 7.013, 24.375], [1.358, 0.612, 24.803], [1.123, 1.822, 20.677], [4.814, 0.104, 18.601], [1.356, 3.054, 24.753], [4.798, 6.797, 21.015], [3.448, 1.294, 19.728], [4.855, 3.055, 24.757], [8.249, 5.636, 19.242], [3.108, 3.011, 22.796], [9.165, 7.677, 18.424], [6.801, 2.89, 20.675], [8.357, 5.866, 24.809], [1.82, 4.324, 17.003], [1.408, 4.311, 21.162], [3.238, 6.666, 19.009], [8.21, 9.505, 21.137], [10.109, 8.269, 22.796], [6.609, 8.267, 22.792], [6.465, 8.07, 20.722], [10.11, 7.016, 24.381], [4.86, 5.864, 24.798], [6.672, 4.293, 19.329], [10.111, 3.019, 22.795], [8.398, 4.266, 21.172], [3.11, 7.01, 24.371], [3.11, 8.263, 22.788], [10.111, 1.762, 24.376], [6.611, 0.294, 22.985], [6.61, 1.76, 24.38], [2.948, 2.91, 20.717], [8.682, 1.962, 20.146], [8.361, 0.612, 24.802], [1.36, 9.677, 23.274], [3.11, 1.76, 24.381], [10.048, 8.272, 20.597], [4.867, 3.867, 21.099], [8.359, 8.307, 24.748], [3.089, 8.093, 20.551], [4.859, 8.305, 24.746], [8.362, 3.054, 24.75], [4.859, 4.422, 23.278], [6.61, 5.542, 22.986], [8.36, 4.429, 23.28], [3.141, 4.127, 19.16], [5.243, 9.457, 16.91], [1.022, 7.051, 20.066], [1.362, 8.306, 24.747], [4.861, 9.676, 23.274], [4.801, 9.341, 21.105], [8.149, 0.164, 19.36], [1.362, 5.865, 24.804], [6.545, 9.35, 19.129], [6.605, 3.015, 22.799], [0.327, 9.103, 16.533], [10.058, 0.829, 16.404], [4.739, 0.261, 15.224], [5.999, 6.619, 15.746], [9.376, 2.792, 15.538], [5.31, 6.992, 13.797], [7.74, 5.473, 17.258], [8.267, 10.469, 17.403], [4.905, 3.051, 11.712], [6.956, 8.231, 17.226], [4.586, 1.474, 17.154], [0.194, 4.582, 15.562], [0.5, 6.482, 17.029], [3.076, 9.418, 18.988], [3.758, 3.382, 16.576], [1.437, 9.13, 14.492], [8.75, 2.019, 12.665], [6.155, 3.81, 15.829], [7.622, 3.403, 14.341], [8.378, 10.235, 13.96], [0.99, 1.332, 17.855]]}, "structure_after_r2SCAN": {"cell_angstrom": [10.5, 10.5, 30.0], "elements": "O O Si O Si Si Si O O O O Si O O O O O O O Si O Si O Si O Si Si O O Si O Si O O O O O Si O O Si O Si Si O O Si O O O O Si Si O O O Si O Si O O O O O O O O Si O Si Si O Hf O O Hf O Hf O O Hf O Hf O O O O O Hf Hf O O Hf O O O O Hf O O Hf O O O O O O O Hf Hf O O O O Hf O Hf O Hf Hf O O Hf Hf Hf O O Hf O O Hf O Hf O O O O Hf O Hf O O O O Tb Tb O O Tb O O O Tb O Tb O O Tb Tb O O Tb O O", "tags": "01110001101101101001010101101101101111000100010111111011000110001001110122111111122221211221121121211211112212212122222112221121222221112211212111111111111111111111", "positions_angstrom": [[1.367, 3.552, 9.222], [1.994, 3.264, 11.884], [6.816, 4.922, 9.781], [3.568, 5.299, 12.488], [2.68, 0.043, 7.427], [1.785, 3.06, 7.726], [7.221, 2.867, 6.111], [3.928, 0.469, 12.316], [7.174, 9.726, 11.691], [1.906, 1.447, 7.659], [5.796, 1.08, 10.68], [3.308, 9.461, 12.145], [5.672, 4.278, 8.814], [5.772, 9.344, 14.022], [3.33, 8.485, 13.422], [3.459, 10.0, 8.773], [1.206, 4.926, 13.795], [0.466, 3.497, 6.801], [2.461, 7.602, 8.752], [1.077, 2.849, 10.652], [6.526, 1.433, 5.71], [9.704, 7.971, 16.922], [8.234, 2.994, 7.463], [7.144, 0.242, 10.432], [9.153, 5.465, 6.733], [5.014, 4.688, 11.977], [9.392, 0.659, 13.078], [6.089, 9.77, 6.944], [8.304, 1.354, 10.166], [5.091, 1.632, 12.054], [8.081, 5.749, 9.051], [0.642, 10.246, 10.816], [1.116, 1.236, 10.414], [5.876, 3.805, 6.324], [1.71, 9.637, 11.878], [10.196, 7.666, 13.828], [5.735, 5.641, 10.8], [2.465, 4.172, 13.201], [10.291, 7.312, 8.046], [7.688, 7.738, 7.521], [4.943, 3.433, 7.634], [9.773, 10.248, 19.332], [8.811, 6.591, 7.854], [9.366, 3.856, 6.581], [3.839, 0.305, 6.279], [3.941, 8.594, 10.906], [5.399, 0.698, 6.676], [3.264, 3.345, 14.333], [10.047, 3.324, 10.858], [4.621, 5.357, 17.388], [8.486, 7.82, 15.769], [8.773, 7.135, 14.249], [8.621, 2.664, 11.038], [5.242, 8.067, 8.734], [7.519, 3.809, 10.766], [0.102, 0.697, 14.089], [3.756, 8.474, 9.305], [8.5, 3.417, 5.191], [6.584, 8.789, 8.111], [5.918, 1.552, 19.567], [7.534, 7.757, 13.317], [1.533, 9.385, 7.13], [3.312, 3.668, 7.424], [7.314, 9.8, 9.16], [5.916, 1.768, 13.423], [0.505, 9.265, 9.523], [5.182, 1.82, 7.866], [7.166, 9.371, 13.257], [8.568, 5.542, 14.356], [6.006, 5.409, 16.517], [1.046, 8.33, 8.309], [9.798, 10.352, 11.715], [7.99, 9.967, 23.17], [4.492, 0.903, 24.697], [6.076, 7.088, 18.939], [1.2, 0.566, 19.274], [1.079, 9.655, 21.051], [4.471, 5.694, 19.421], [8.027, 7.269, 20.672], [2.526, 10.658, 15.187], [9.808, 3.534, 20.574], [9.738, 5.835, 22.888], [0.986, 4.716, 23.174], [2.74, 0.579, 22.885], [2.739, 5.826, 22.879], [5.995, 5.021, 13.196], [9.74, 0.584, 22.877], [9.75, 4.896, 19.037], [1.202, 5.73, 18.592], [6.24, 7.302, 24.27], [0.988, 0.901, 24.698], [0.753, 2.112, 20.534], [4.469, 0.338, 18.57], [0.986, 3.343, 24.648], [4.446, 7.091, 20.911], [3.09, 1.545, 19.665], [4.485, 3.345, 24.652], [7.896, 5.891, 19.179], [2.738, 3.301, 22.692], [8.813, 7.936, 18.315], [6.435, 3.165, 20.58], [7.987, 6.155, 24.704], [1.511, 4.565, 16.945], [1.051, 4.599, 21.024], [2.861, 6.906, 18.937], [7.862, 9.806, 21.027], [9.739, 8.558, 22.691], [6.239, 8.556, 22.687], [6.118, 8.351, 20.621], [9.74, 7.305, 24.276], [4.49, 6.153, 24.693], [6.31, 4.558, 19.241], [9.74, 3.308, 22.69], [8.028, 4.552, 21.069], [2.74, 7.3, 24.266], [2.74, 8.552, 22.683], [9.741, 2.051, 24.272], [6.241, 0.584, 22.88], [6.24, 2.049, 24.275], [2.591, 3.178, 20.618], [8.312, 2.263, 20.012], [7.991, 0.902, 24.698], [0.989, 9.966, 23.169], [2.74, 2.05, 24.276], [9.69, 8.565, 20.489], [4.501, 4.16, 21.003], [7.989, 8.597, 24.643], [2.717, 8.362, 20.451], [4.489, 8.594, 24.641], [7.992, 3.343, 24.645], [4.489, 4.712, 23.173], [6.24, 5.831, 22.882], [7.99, 4.718, 23.175], [2.822, 4.367, 19.05], [4.895, 9.71, 16.871], [0.648, 7.332, 19.966], [0.992, 8.595, 24.642], [4.491, 9.966, 23.169], [4.437, 9.644, 20.977], [7.796, 0.452, 19.244], [0.992, 6.154, 24.699], [6.226, 9.616, 19.036], [6.234, 3.304, 22.694], [0.046, 9.259, 16.45], [9.765, 0.974, 16.281], [4.501, 0.549, 15.18], [5.725, 6.795, 15.652], [9.121, 2.944, 15.439], [5.15, 7.134, 13.673], [7.448, 5.69, 17.192], [7.91, 10.711, 17.281], [4.718, 3.151, 11.557], [6.63, 8.483, 17.114], [4.276, 1.711, 17.127], [-0.089, 4.739, 15.487], [0.151, 6.659, 16.969], [2.712, 9.666, 18.89], [3.449, 3.618, 16.56], [1.258, 9.209, 14.465], [8.652, 2.089, 12.603], [5.904, 3.984, 15.774], [7.358, 3.524, 14.248], [8.252, 10.354, 13.937], [0.714, 1.559, 17.702]]}, "notes_on_the_results": {"known_limit": "Where our DFT code holds a lanthanide's 4f shell in the core, it uses pslibrary's PAW files with an added f projector. That projector was set by agreement with VASP, so a repeat in VASP isn't wholly independent. "}, "run_times": ["melt and quench of 2 cells with the learned potential PET-MAD, 64 runs (164 atoms): 2,140 to 5,360 s each on 4 vCPUs (AMD EPYC, Intel Xeon).", "r²SCAN relaxation in our DFT code, 128 runs (164 atoms): 125 to 1,209 s each on 16 vCPUs (AMD EPYC, Intel Xeon).", "HSE06 single point in our DFT code, 4 runs (164 atoms): 485 to 1,834 s each on 16 vCPUs (AMD EPYC, Intel Xeon)."]}